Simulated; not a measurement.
{"formula": "HfIrPt", "space_group": "Cmcm", "property": "optical response and colour of a metal", "method": {"name": "r²SCAN", "program": "dft", "known_error": "In our tests on 21 metals, its reflectance near 633 nm missed the measured one by 4 percentage points in the median, but by 19 to 28 in copper, TiN and AuAl₂, and in an earlier test by 38 in VN."}, "notes": ["The spectrum is that of independent particles, without local fields or spin–orbit coupling. The free electrons' damping isn't calculated, but taken as 0.1 eV. The transitions between bands are smeared by 0.1 eV, and their lifetimes, which would smooth peaks and dips, are left out.", "A reflectance is a flat surface's at normal incidence, and the colour is that of its mirror reflection in daylight. They and ε are means over polarisations. The film is free-standing and has that mean ε, and the sunlight is AM1.5G. The sphere is far smaller than the wavelength, and a value for a range is a mean over photon energy.", "The lowest plasmon is taken as the first energy at which ε₁ rises through zero with an ε₂ under 2, or under 5 if that zero is sharp. The strongest peak of energy loss can lie far higher. Over 8 eV ε₁ often grazes zero, so the plasmon can be many eV wide, and another zero could have counted. Its energy hasn't been tested against measurement."], "values": {"unscreened_plasma_energy_of_free_electrons_eV": 4.83, "least_unscreened_plasma_energy_over_polarisations_eV": 4.63, "polarisation_of_plasmon_and_onset": "none, as they are those of the mean ε", "lowest_plasmon_eV": 14.27, "interband_onset_eV": null, "reflectance_percent": {"450 nm": 53, "550 nm": 56, "633 nm": 56, "650 nm": 56}, "permittivity_at_633_nm": {"ε1": 4.1, "ε2": 27}, "interband_ε2": {"0.5 eV": 52, "0.75 eV": 29, "1 eV": 21, "1.25 eV": 25, "1.5 eV": 28, "2 eV": 26, "3 eV": 17, "5 eV": 13}, "colour_CIELAB": {"L*": 79, "a*": 0, "b*": 2, "C*": 2}, "sunlight_absorbed_by_an_opaque_piece_percent": 43, "daylight_through_a_10_nm_film_percent": 19, "width_of_hyperbolic_range_eV": 0.0, "absorption_of_a_small_sphere_in_water_um2_per_um3": {"400 to 700 nm": 12, "700 to 1350 nm": 4.8}, "mean_interband_ε2_from_800_to_2500_nm": 28}, "structure": {"cell": {"a": 4.387, "b": 8.403, "c": 5.47}, "sites": [["Hf", "4c", 0, 0.3039, 0.25], ["Ir", "4a", 0, 0, 0], ["Pt", "4c", 0, 0.6175, 0.25]], "relaxed_in": "r²SCAN", "starting_structure": "a calculated one from the Alexandria database"}, "ground_state": {"method": "r²SCAN", "program": "dft", "energy_above_hull_meV_per_atom": 98, "magnetic_order": "none"}, "notes_on_the_results": {"notes": ["The free electrons' plasma energy is 4.83 eV (4.7 along a, 4.6 along b and 5.1 along c). The mean ε₁ first rises through zero at 1.02 eV, but with an ε₂ of 23 that is too damped to count as a plasmon. The lowest zero that is sharp, or has little loss, is the plasmon at 14.27 eV.", "Up to 8 eV, the mean ε₂ of the transitions between bands has a local peak of 28 at 1.5 eV. It is already over 1 at 0.3 eV, the lowest energy that is looked at, so no onset is given. A clear window, in which it stays under 1 just above the plasmon, is looked for only where the plasmon lies under 5 eV.", "At 633 nm, by axis, ε is −1.5 + 31i along a, 8.0 + 22i along b and 5.8 + 27i along c. Depending on the polarisation, it reflects 61% along a, 51% along b and 56% along c, a contrast of 10 points.", "The absorption of a small sphere of it in water has no strong, clear peak between 0.5 and 5 eV, but rises to 39 μm² per μm³ by 5 eV. The sphere's plasmon needs ε₁ near −3.5 and a small ε₂.", "From 1.80 eV to 3.24 eV, ε₁ is negative for one polarisation and positive for another, and that is the widest of several such stretches. But to count as hyperbolic it has to be larger in size than ε₂ in both, and no such range is 0.05 eV wide. Within that stretch it comes nearest at 2.28 eV, where ε is −5.6 + 24i along a, 6.8 + 21i along b and 1.1 + 21i along c."]}, "run_times": {"this_property": ["r²SCAN single point with independent-particle optics (6 atoms, 576 k-points, 288-point k-mesh for the optics, 123 bands, k·p interpolation between the k-points): 2.1 min on 4 vCPUs (Intel Xeon)."]}}